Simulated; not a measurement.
{"series": "Knocking Hf, kicked with any ligands of its own, off monoclinic HfO₂, along the normal", "what_changes": "the face and its ending, and with them the slab", "about": "These values are gathered from the members' own records, and the series may have further members that aren't given here. A pair of members is compared in the methods that have both. The methods disagree on it if two put it in opposite orders, each by more than any stated margin, and it's otherwise too close to tell if one is within that margin. Signs are counted likewise. A percentage is null where the mean size is within the margin. Agreement between methods doesn't show that they're right.", "quantities": [{"quantity": "the least kick that takes it off, in eV", "methods_and_checks": ["Molecular dynamics in r²SCAN in VASP, on few k-points, with each threshold found to within 3%. Where surfaces are compared, each has one site, chosen for its few bonds to the host, and beside a foreign atom if any is. It needn't be the easiest site. A group's atoms all get the same velocity, and the threshold for a recoil of just one of them could be quite different. A sample was searched again in other functionals. Three thresholds in r²SCAN were checked against electron-beam damage. A threshold's largest part is the energy to free an atom, which was checked by 24 elements' cohesive energies, without zero-point or spin–orbit terms. In r²SCAN those are a mean of 0.36 eV (6%) off, and the differences between elements 0.51 eV (25%), of which 94% have the right sign. The three thresholds meet the marks that were set beforehand, and those differences miss theirs, of 20%. Neither check has a surface of this sort, so it's unchecked."], "members": [{"member": "a rearranged form of bare monoclinic HfO₂(001): Hf from atom 84, with 5 bonds to O", "note": "HfO₂ leaves. Its own record lists doubts.", "r²SCAN": 14.4}, {"member": "aminated monoclinic HfO₂(001), with 3.8 bridging NH₂ and 3.8 bridging OH per nm²: Hf from atom 100, with 6 bonds to N and O", "note": "HfO(NH₂)(OH) leaves. Its own record lists doubts.", "r²SCAN": 12.0}, {"member": "bare monoclinic HfO₂(-111): Hf from atom 96, with 6 bonds to O", "note": "HfO₂ leaves. Its own record lists doubts.", "r²SCAN": 16.9}, {"member": "chlorinated monoclinic HfO₂(-111), with 2.3 terminal Cl and 6.9 bridging Cl per nm²: HfCl from atom 99, with 6 bonds to Cl and O", "note": "HfClO₂ leaves. It probably has to squeeze past another atom. Its own record lists doubts.", "r²SCAN": 22.2}, {"member": "fluorinated monoclinic HfO₂(-111), with 18.3 F per nm²: HfF from atom 111, with 7 bonds to F and O", "note": "HfF₃ leaves. Its own record lists doubts.", "r²SCAN": 13.5}, {"member": "fluorinated monoclinic HfO₂(001), with 7.6 bridging F per nm²: Hf from atom 88, with 6 bonds to F and O", "note": "HfF₂O leaves. Its own record lists doubts.", "r²SCAN": 16.9}, {"member": "hydroxylated monoclinic HfO₂(-111), with 2.3 terminal OH and 2.3 bridging OH per nm²: Hf from atom 105, with 6 bonds to O", "note": "HfO₂(OH) leaves. After a weaker kick it comes back while moving fast sideways, and might then bounce off. Its own record lists doubts.", "r²SCAN": 21.5}, {"member": "hydroxylated monoclinic HfO₂(-111), with 2.3 terminal OH, 2.3 bridging OH and 2.3 H₂O per nm²: Hf from atom 114, with 6 bonds to O", "note": "HfO(OH)₂ leaves. After a weaker kick it comes back while moving fast sideways, and might then bounce off. Its own record lists doubts.", "r²SCAN": 20.3}, {"member": "hydroxylated monoclinic HfO₂(001), with 7.6 bridging OH per nm²: Hf from atom 96, with 6 bonds to O", "note": "HfO(OH)₂ leaves. Its own record lists doubts.", "r²SCAN": 12.3}]}, {"quantity": "the frozen removal energy, in eV", "methods_and_checks": ["In VASP, on few k-points. The energy to take the kicked atoms far away with every atom frozen, theirs and the slab's, as single points on the r²SCAN structure. The slab and the free atoms are each neutral, and each the lowest that a few starting spins led to. The other methods start from r²SCAN's electronic states, and only rVV10 has long-range dispersion. Nothing relaxes, so it's more than a desorption energy. It can't be measured."], "members": [{"member": "a rearranged form of bare monoclinic HfO₂(001): Hf from atom 84, with 5 bonds to O", "note": "Its own record lists doubts.", "r²SCAN": 23.26, "r²SCAN+rVV10": 23.56, "PBEsol": 23.49, "RPBE": 21.19, "HSE06": 23.26}, {"member": "aminated monoclinic HfO₂(001), with 3.8 bridging NH₂ and 3.8 bridging OH per nm²: Hf from atom 100, with 6 bonds to N and O", "note": "Its own record lists doubts.", "r²SCAN": 23.49, "r²SCAN+rVV10": 23.82, "PBEsol": 23.75, "RPBE": 21.19, "HSE06": 23.66}, {"member": "bare monoclinic HfO₂(-111): Hf from atom 96, with 6 bonds to O", "note": "Its own record lists doubts.", "r²SCAN": 24.62, "r²SCAN+rVV10": 24.94, "PBEsol": 24.7, "RPBE": 22.29, "HSE06": 24.69}, {"member": "chlorinated monoclinic HfO₂(-111), with 2.3 terminal Cl and 6.9 bridging Cl per nm²: HfCl from atom 99, with 6 bonds to Cl and O", "note": "Its own record lists doubts.", "r²SCAN": 19.43, "r²SCAN+rVV10": 19.95, "PBEsol": 19.04, "RPBE": 16.7, "HSE06": 19.48}, {"member": "fluorinated monoclinic HfO₂(-111), with 18.3 F per nm²: HfF from atom 111, with 7 bonds to F and O", "note": "Its own record lists doubts.", "r²SCAN": 20.27, "r²SCAN+rVV10": 20.67, "PBEsol": 19.78, "RPBE": 17.59, "HSE06": 20.13}, {"member": "fluorinated monoclinic HfO₂(001), with 7.6 bridging F per nm²: Hf from atom 88, with 6 bonds to F and O", "note": "Its own record lists doubts.", "r²SCAN": 25.41, "r²SCAN+rVV10": 25.73, "PBEsol": 25.34, "RPBE": 22.88, "HSE06": 25.63}, {"member": "hydroxylated monoclinic HfO₂(-111), with 2.3 terminal OH and 2.3 bridging OH per nm²: Hf from atom 105, with 6 bonds to O", "note": "Its own record lists doubts.", "r²SCAN": 24.6, "r²SCAN+rVV10": 24.93, "PBEsol": 24.55, "RPBE": 22.16, "HSE06": 24.7}, {"member": "hydroxylated monoclinic HfO₂(-111), with 2.3 terminal OH, 2.3 bridging OH and 2.3 H₂O per nm²: Hf from atom 114, with 6 bonds to O", "note": "Its own record lists doubts.", "r²SCAN": 24.72, "r²SCAN+rVV10": 25.07, "PBEsol": 24.89, "RPBE": 22.3, "HSE06": 24.78}, {"member": "hydroxylated monoclinic HfO₂(001), with 7.6 bridging OH per nm²: Hf from atom 96, with 6 bonds to O", "note": "Its own record lists doubts.", "r²SCAN": 24.68, "r²SCAN+rVV10": 25.01, "PBEsol": 24.63, "RPBE": 22.16, "HSE06": 24.86}], "agreement": {"margin": 0.1, "all methods": {"on_each_member's_sign": {"agree": 9, "disagree": 0}, "on_each_pair's_order": {"agree": 29, "disagree": 1, "too_close_to_tell": 6}}, "r²SCAN+rVV10 against r²SCAN": {"on_each_member's_sign": {"agree": 9, "disagree": 0}, "on_each_pair's_order": {"agree": 31, "disagree": 0, "too_close_to_tell": 5}, "mean_difference": 0.356, "mean_absolute_difference_as_percent_of_the_mean_size": 1.5, "mean_absolute_difference_in_changes_between_members_as_percent_of_their_mean_size": 2.9}, "PBEsol against r²SCAN": {"on_each_member's_sign": {"agree": 9, "disagree": 0}, "on_each_pair's_order": {"agree": 31, "disagree": 0, "too_close_to_tell": 5}, "mean_difference": -0.0344, "mean_absolute_difference_as_percent_of_the_mean_size": 0.9, "mean_absolute_difference_in_changes_between_members_as_percent_of_their_mean_size": 13.3}, "RPBE against r²SCAN": {"on_each_member's_sign": {"agree": 9, "disagree": 0}, "on_each_pair's_order": {"agree": 30, "disagree": 0, "too_close_to_tell": 6}, "mean_difference": -2.45, "mean_absolute_difference_as_percent_of_the_mean_size": 10.5, "mean_absolute_difference_in_changes_between_members_as_percent_of_their_mean_size": 10.4}, "HSE06 against r²SCAN": {"on_each_member's_sign": {"agree": 9, "disagree": 0}, "on_each_pair's_order": {"agree": 30, "disagree": 0, "too_close_to_tell": 6}, "mean_difference": 0.0789, "mean_absolute_difference_as_percent_of_the_mean_size": 0.5, "mean_absolute_difference_in_changes_between_members_as_percent_of_their_mean_size": 5.5}}}]}